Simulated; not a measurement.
{"title": "SiHF leaving (*Ge)SiHF₂, on Ge(111), with one H on each top Ge atom", "sort": "elimination of a divalent product", "process": "chemical etching, by neutral molecules or atoms in a vacuum, with no ions, light or solvent", "equation": "(*Ge)SiHF₂ → *GeF + SiHF(g)", "notation": "A star marks an atom that is bound to the rest of the solid, a dot a dangling bond, and (g) one molecule or atom in the gas.", "surface": "Ge(111), with one H on each top Ge atom. In place of one H, a further Si atom with H, F and F was bound to the surface.", "series": [{"series": "A surface atom hands back one end group and leaves with two (the surface: Ge(111), with one H on each top Ge atom; the site: 1; the atom's end groups: HF₂; the atom's bonds to the solid: 1; the added atom: Si)", "what_changes": "the group that moves", "here": "F"}, {"series": "A surface atom hands back one end group and leaves with two (the surface: Ge(111), with one H on each top Ge atom; the site: 1; the atom's bonds to the solid: 1; the added atom: Si; the group that moves: F)", "what_changes": "the atom's end groups", "here": "HF₂"}, {"series": "A surface atom hands back one end group and leaves with two (the surface: Ge(111), with one H on each top Ge atom; the site: 1; the atom's end groups: HX₂; the atom's bonds to the solid: 1; the added atom: Si; the group that moves: X)", "what_changes": "the halogen X", "here": "F"}], "method": {"slab": "The slab was cut from the bulk crystal, with 3 bilayers and an H-capped back. The lowest bilayer and its H are held. For this record DFT relaxed all but the 27 held atoms of the slab's 75 (Ge₅₄SiH₁₈F₂), in a periodic cell of 12.00 by 12.00 Å at 120° (1.25 nm²) that is 25 Å high. The cell's sides and the held atoms' places were set beforehand, with our DFT code, another plane-wave PAW code.", "dft": "Plane-wave PAW DFT in VASP 6.6.1, with a cutoff of 500 eV, a 2×2 mesh of k-points shifted from Γ by 0.5 and 0.5 of a step, Gaussian smearing of 0.01 eV and a dipole correction. Each gas is one molecule in a box, at the same cutoff. The PAW datasets are VASP's F_GW_new, Ge_GW, Ge_d, H_GW and Si, whose projectors are applied in real space on slabs. Of an element's two, the one with the d shell as valence is for its atoms in the bonds that the search named, those that leave, those bound to N, O or F before the step, and a gas's. Structures were converged on r²SCAN+rVV10's own forces, to 0.03 eV/Å unless a doubt says otherwise, by our optimiser, in which a learned potential only chooses the next point. Each energy is then a single point from a fresh start, with its total moment held at a whole number. Where a closed shell on a slab had orbitals that polarise easily, or a narrow gap, a start with opposed moments was tried too, and a triplet if that won, if the gap was narrow or, in r²SCAN+rVV10, if one atom had filled and empty levels close together. A molecule with a small gap was tried at other total moments. Other methods began from r²SCAN+rVV10's moments, and on a slab kept an open shell's total. The lowest state is given, and that search can miss a lower one. The values in HSE06-D3(BJ), rev-vdW-DF2 and RPBE are such single points on r²SCAN+rVV10's structures, and not those methods' own minima or saddles. RPBE has no dispersion term, so can put a state that dispersion binds, as it does a large adsorbed molecule, far too high. Short launches in RPBE start each run, seed its spins, and print the charges of r²SCAN+rVV10's orbitals, which they then hold still. Their energies and forces, of which VASP can warn, aren't used. HSE06's exact exchange is on VASP's coarser grid (PRECFOCK = Fast), which by an estimate puts about 1% of such cases off by 0.02 to 0.05 eV, or over 10% of a small value.", "search": "Paths were searched with the potential PET-MAD (PET-MAD-S 1.6, learned from r²SCAN without spin), with D3(BJ) added. From 2 choices of reacting atoms it relaxed 130 poses with the bonds half made, tried to climb from 24 of them to saddles, and drove the bonds from 10 other starts, and found 34 paths, repeats included. 3 of the lowest paths were then tried in DFT. The record gives the lowest, preferring those without side reactions. Each saddle has a negative curvature in DFT, and was followed down on both sides. A lower path, or another reaction altogether, may exist. Beside those counts, a second search from 35 new starts, with another learned potential, offered DFT two further paths. The lowest product was also sought by a second search, from new starts.", "clusters": "A value “on a cluster” is the slab's in HSE06-D3(BJ), plus the named method's less HSE06-D3(BJ)'s on H10F2Ge4Si, which is cut from each structure around the reacting atoms, with H on its 9 cut bonds. A gas is its own cluster. Those runs are PySCF's, all-electron and scalar-relativistic (X2C), with density fitting and no counterpoise correction. The functionals are in x2c-TZVPPall with added diffuse functions, and the VV10 and rVV10 terms are evaluated on densities that were converged without them. CCSD(T) is on restricted Hartree–Fock orbitals in x2c-TZVPPall, with a frozen core, and without the empty natural orbitals that MP2 and HSE06 hardly fill. MP2 adds those orbitals and the step to x2c-QZVPPall with diffuse functions, without extrapolating. Whatever the cluster leaves out, such as most of a molecule's binding by dispersion, stays the hybrid's. As a test of the cut, the change from r²SCAN+rVV10 to HSE06-D3(BJ) in the reaction energy differs by 0.08 eV between cluster and slab, or 2% of that value. In six steps of deposition, ωB97M-V's values on a cluster lay a mean 0.07 eV (6%) from its values on the whole slab in our DFT code, mostly binding more, and 0.19 eV (25%) for one adsorption.", "zero_point_terms": "They are harmonic, from the vibrations of 8 atoms at and around the reacting bonds, with all the others held. DFT's are from central differences of 0.03 Å, which soften the turning of an X–H, so that a free H₂'s or HF's reads up to about 200i cm⁻¹. "}, "known_errors": ["Against seven measured activation energies of eliminations from silanes, halodisilanes and germanes in the gas, r²SCAN+rVV10 with zero-point terms was off by 0.18 eV on average (8%), and missed our mark on the changes between like reactions (0.28 eV off, or about 100% of their mean size). On those molecules ωB97M-V (7%) and CCSD(T) (5%) met our marks. Taking SiF₂, SiCl₂, GeCl₂ or GeBr₂ out of a whole dimer on a perfect (100) terrace needed about twice the energy that their measured desorption temperatures imply (2.1 eV or 93% more, for an assumed prefactor of 10¹⁴ per second), which missed our mark, so a real face probably loses them by another route. These checks, and any counts of repeated searches, are from calculations in our DFT code, another code. The quickest 26 of 28 steps that were searched afresh in both codes had the same sort of outcome, though in one a search found only a part of the path. Their r²SCAN+rVV10 barriers and other energies differed by a mean 0.018 eV (under 2%), and by at most 0.05 eV but for two reaction energies (0.13 and 0.28 eV), whose searches probably found different products. The other 2 weren't compared.", "In a random 44 steps with a whole barrier, a harder search from another seed moved that by a mean 0.04 eV (3%), and lowered no highest saddle by over 0.05 eV, but in two it found only a barrier 0.3 or 0.5 eV (5 or 48%) higher. Of eight with a partial or stray path, it lowered one by 1.05 eV (75% of those barriers' mean). Of 11 with no barrier, it gave a saddle in one. ", "Energies are electronic ones, extrapolated to no smearing, with no zero-point, thermal or entropy terms and no spin–orbit coupling. They hold for this slab and coverage, and the slab's size wasn't varied for this case."], "doubts": ["Some of these results are doubtful; see the notes after them."], "reacting_bonds": {"mechanism_searched": "The reacting Si atom hands F to the Ge atom below it, and leaves.", "site_and_mechanism": "directly", "bonds_to_form": ["Ge46–F74"], "bonds_to_break": ["Si72–F74", "Si72–Ge46"]}, "outcome": "One saddle was found on the path. After that the new bonds are made, but what leaves had to be dragged off, and fell back when it was let go, so the path's end is no minimum. The path's end lies 0.47 eV above the saddle, so the whole step needs more than its barrier. The step's largest rise is from the surface before the step to the products apart.", "values": [{"quantity": "barrier, for a part of the step", "definition": "The energy of the saddle less that of the surface before the step.", "eV": {"r²SCAN+rVV10": 2.92, "CCSD(T) on a cluster": 2.97, "HSE06-D3(BJ)": 2.94, "rev-vdW-DF2": 2.6, "RPBE": 2.7, "ωB97M-V on a cluster": 2.71}, "agreement": "The slab's 3 methods with dispersion span 0.34 eV, or 12% of r²SCAN+rVV10's value.", "zero_point_term_to_add_eV": {"r²SCAN+rVV10": -0.08}}, {"quantity": "largest rise", "definition": "Each method's own largest rise from one state to a later one, between the reactants and the products, among the states that it calculated. In r²SCAN+rVV10 it's from the surface before the step to the products apart.", "eV": {"r²SCAN+rVV10": 3.69, "CCSD(T) on a cluster": 3.61, "HSE06-D3(BJ)": 3.69, "rev-vdW-DF2": 3.31, "RPBE": 2.92, "ωB97M-V on a cluster": 3.44}, "agreement": "The slab's 3 methods with dispersion span 0.38 eV, or 10% of r²SCAN+rVV10's value.", "zero_point_term_to_add_eV": {"r²SCAN+rVV10": -0.14}}, {"quantity": "reaction energy", "definition": "The energy of the products apart less that of the surface before the step. It's negative where the step releases energy. The surface after was relaxed from this path's end, and may not be in its lowest form.", "eV": {"r²SCAN+rVV10": 3.69, "CCSD(T) on a cluster": 3.61, "HSE06-D3(BJ)": 3.69, "rev-vdW-DF2": 3.31, "RPBE": 2.92, "ωB97M-V on a cluster": 3.44}, "agreement": "The slab's 3 methods with dispersion agree on the sign, and span 0.38 eV, or 10% of r²SCAN+rVV10's value. RPBE, without dispersion, has the same sign as r²SCAN+rVV10.", "zero_point_term_to_add_eV": {"r²SCAN+rVV10": -0.14}}], "notes": ["Where two minima follow each other on the path, the saddle between them wasn't located. They can differ in conformation or in bonding.", "A separate search over sites and conformers found no product of this equation alone that lies more than 0.05 eV below this path's.", "No rate is given, since the barrier or the vibrations that were calculated don't support one."], "states": {"about": "All of these are r²SCAN+rVV10's, unless a key names another method. An atom's number is its place in the cell, and a bonded neighbour is any atom within about 1.3 times the sum of the covalent radii, which at a saddle can be a mere contact. Energies count from the surface before the step, with any arriving gas far away. An imaginary wavenumber is from DFT's curvature along a direction that the optimiser's model gave, so its size is roughly a lower limit. Stiff vibrations are the harmonic ones above 1300 cm⁻¹, of the atoms around the reacting bonds alone. A slab's gap and edges are those of the whole thin slab at its k-points, surface states and underside included, so they aren't the material's own. Those points omit Γ, so they can overstate even the slab's gap, and serve only to compare states. Where a molecule has no bound empty level, its LUMO is a state of its box. The dipole is the whole cell's, and is positive where its positive end is on top. Bader's charges are left out where their basins were doubtful, and on a slab with covalent bonds between like atoms, where their signs can mislead. Hirshfeld's are on another scale, and are usually several times smaller. ", "in_order": [{"state": "the surface before the step", "is": "a minimum", "energy_eV": 0.0, "lengths_Å": {"Ge46–F74": 3.25, "Si72–F74": 1.59, "Si72–Ge46": 2.37}, "stiff_vibrations_per_cm": [2226], "bonded_neighbours_Å": {"Ge46": "Si72 2.37, Ge39 2.44, Ge37 2.44, Ge40 2.44", "Si72": "H73 1.48, F75 1.59, F74 1.59, Ge46 2.37", "F74": "Si72 1.59"}, "hirshfeld_charges_e": {"Ge46": -0.02, "Si72": 0.42, "F74": -0.18}, "gap_eV": {"r²SCAN+rVV10": 1.48, "HSE06-D3(BJ)": 1.82}, "band_edges_from_the_vacuum_eV": {"r²SCAN+rVV10": {"highest_filled": -4.9, "lowest_empty": -3.41}, "HSE06-D3(BJ)": {"highest_filled": -5.1, "lowest_empty": -3.28}}, "dipole_e_Å": -0.14}, {"state": "the path's start", "is": "a minimum", "energy_eV": 0.02, "lengths_Å": {"Ge46–F74": 3.27, "Si72–F74": 1.59, "Si72–Ge46": 2.38}}, {"state": "the saddle", "is": "a saddle", "energy_eV": 2.92, "lengths_Å": {"Ge46–F74": 1.91, "Si72–F74": 1.91, "Si72–Ge46": 3.54}, "angles_deg": {"Si72–F74–Ge46": 136, "Si72–Ge46–F74": 22}, "stiff_vibrations_per_cm": [1929], "bonded_neighbours_Å": {"Ge46": "F74 1.91, Ge40 2.43, Ge37 2.43, Ge39 2.44", "Si72": "H73 1.54, F75 1.66, F74 1.91", "F74": "Ge46 1.91, Si72 1.91"}, "hirshfeld_charges_e": {"Ge46": 0.17, "Si72": 0.15, "F74": -0.14}, "gap_eV": {"r²SCAN+rVV10": 1.09, "HSE06-D3(BJ)": 1.67}, "dipole_e_Å": -0.55}, {"state": "intermediate 1", "is": "a minimum", "energy_eV": 2.75, "lengths_Å": {"Ge46–F74": 1.93, "Si72–F74": 1.89, "Si72–Ge46": 3.29}}, {"state": "the path's end", "is": "no minimum, but the point to which the atoms were dragged", "energy_eV": 3.4, "lengths_Å": {"Ge46–F74": 1.8, "Si72–F74": 2.99, "Si72–Ge46": 4.71}}, {"state": "the surface after the step", "is": "a minimum", "lengths_Å": {"Ge46–F74": 1.77}, "bonded_neighbours_Å": {"Ge46": "F74 1.77, Ge39 2.44, Ge40 2.44, Ge37 2.44", "F74": "Ge46 1.77"}, "hirshfeld_charges_e": {"Ge46": 0.17, "F74": -0.26}, "gap_eV": {"r²SCAN+rVV10": 1.48, "HSE06-D3(BJ)": 1.81}, "band_edges_from_the_vacuum_eV": {"r²SCAN+rVV10": {"highest_filled": -4.99, "lowest_empty": -3.51}, "HSE06-D3(BJ)": {"highest_filled": -5.17, "lowest_empty": -3.36}}, "dipole_e_Å": -0.21}, {"state": "the leaving gas", "is": "a molecule of SiHF", "stiff_vibrations_per_cm": [1950], "bonded_neighbours_Å": {"Si72": "H73 1.54, F75 1.61"}, "hirshfeld_charges_e": {"Si72": 0.33}, "homo_lumo_gap_eV": {"r²SCAN+rVV10": 2.68, "HSE06-D3(BJ)": 3.53}}]}, "structures": {"about": "Positions in Å of the reacting groups and the atoms that hold them, with the vacuum along +z. The minima and saddles are r²SCAN+rVV10's. The slab is periodic in its plane, so two bonded atoms may be printed a cell apart.", "the path's start": "Ge37 2.00 8.08 14.06; Ge39 4.00 4.62 14.06; Ge40 6.01 8.09 14.05; Ge46 4.01 6.93 14.85; Si72 3.97 6.92 17.22; H73 5.20 7.36 17.92; F74 2.78 7.86 17.73; F75 3.63 5.45 17.73", "the saddle": "Ge37 1.95 8.11 14.03; Ge39 4.00 4.56 14.13; Ge40 6.05 8.10 14.03; Ge46 4.00 6.95 14.64; Si72 4.20 6.22 18.10; H73 2.71 6.42 18.40; F74 4.04 7.28 16.52; F75 4.01 4.84 17.20", "the surface after the step": "Ge37 1.98 8.10 14.06; Ge39 4.00 4.59 14.06; Ge40 6.03 8.10 14.06; Ge46 4.01 6.93 14.75; F74 4.01 6.93 16.52"}, "notes_on_the_results": {"doubts": ["At the saddle none of the step's own bonds is clearly forming or breaking: each is either well beyond a bond's length or little changed by the unstable mode, in which H73 moves most. So it's either a very loose saddle or that of another motion on the way, such as a group's turning. Values that rest on it are this path's, and a better path may lie lower."]}, "run_times": ["relaxations with the learned potential PET-MAD and D3(BJ) (75 atoms): 23 s on 8 vCPUs (Intel Xeon).", "search for the step's paths with the learned potential PET-MAD and D3(BJ) (75 atoms): 1,373 s on 16 vCPUs (Intel Xeon).", "starts for a second search with the learned potential PET-MAD and D3(BJ) (75 atoms): 260 s on 8 vCPUs (AMD EPYC).", "searches for saddles and their ends with a learned potential, and not DFT (75 atoms): 56 s on one shared H100.", "single points on a second search's paths with the learned potential PET-MAD and D3(BJ) (75 atoms): 43 s on 4 vCPUs (AMD EPYC).", "search for the lowest product with the learned potential PET-MAD and D3(BJ) (75 atoms): 97 s on 16 vCPUs (AMD EPYC).", "first guesses at the step's saddles with the learned potential PET-MAD and D3(BJ) (75 atoms): 313 s on 16 vCPUs (AMD EPYC).", "relaxations with a learned potential, and not DFT (72 atoms): 7 s on one shared H100.", "checks of the proposed structures with the learned potential PET-MAD and D3(BJ) (75 atoms): 25 s on 8 vCPUs (AMD EPYC).", "single points of a molecule or a capped cluster in HSE06-D3(BJ), ωB97M-V, r²SCAN+rVV10, in a triple-zeta basis, in PySCF, 4 runs (3 to 17 atoms): 15 to 184 s each on 8 vCPUs (AMD EPYC, Intel Xeon).", "CCSD(T) of a molecule or a capped cluster in a triple-zeta basis, with MP2 in a quadruple-zeta one, in PySCF, 3 runs (14 to 17 atoms): 518 to 1,471 s each on 16 vCPUs (AMD EPYC, Intel Xeon).", "CCSD(T) of a molecule or a capped cluster in a triple-zeta basis, with MP2 in a quadruple-zeta one, in PySCF (3 atoms): 11 s on 8 vCPUs (AMD EPYC)."]}